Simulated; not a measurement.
{"formula": "LaCoIr2Al4", "space_group": "R-3m", "property": "plasma frequency and Fermi velocity", "method": {"name": "r²SCAN", "program": "The DFT code and BoltzTraP2 26.3.1", "known_error": "In our tests on 28 metals, its plasma frequencies missed the measured ones by 13% in the median and were mostly too high, most of all in the magnets Fe and FeSn, at 1.7 and 2.6 times the measured."}, "notes": ["BoltzTraP2 interpolated the bands from 612 irreducible k-points. The sums over the Fermi surface are at 300 K, without spin–orbit coupling. The plasma frequency is Drude's, unscreened. All electrons are taken to have one mean free path λ, which isn't calculated. Correlations that make electrons heavier are left out.", "These are the figures of the magnetic order that is given, and can change much with that order.", "The remaining notes are on the crystal's structure and ground state.", "r²SCAN puts the magnetic metals Cr, Fe and Co too low in energy beside many of their compounds, so one that has been made can seem unstable, most of all where that element is among its competing phases."], "caution": "The crystal's structure or ground state is in some doubt; see the notes after the results.", "values": {"plasma_frequency_eV": 3.89, "rms_fermi_velocity_1e5_m_per_s": 5.25, "resistivity_times_mean_free_path_1e-16_ohm_m2": 18.2, "lowest_plasma_frequency_eV": 1.35, "highest_plasma_frequency_eV": 4.67, "resistivity_times_mean_free_path_along_best_axis_1e-16_ohm_m2": 12.7, "resistivity_times_mean_free_path_along_worst_axis_1e-16_ohm_m2": 132}, "structure": {"cell": {"a": 4.171, "c": 26.935}, "sites": [["La", "3a", 0, 0, 0], ["Co", "3b", 0, 0, 0.5], ["Ir", "6c", 0, 0, 0.2299], ["Al", "6c", 0, 0, 0.1354], ["Al", "6c", 0, 0, 0.4114]], "relaxed_in": "r²SCAN", "starting_structure": "a calculated one from the Alexandria database"}, "ground_state": {"method": "r²SCAN", "program": "dft", "energy_above_hull_meV_per_atom": 53, "magnetic_order": "antiferromagnetic"}, "notes_on_the_results": {"notes": ["The plasma frequency is 4.67 eV in the ab plane and 1.35 along c, with a root mean square of 3.89. On their own k-mesh, these sums have 0.36 states per eV and atom at the Fermi level.", "The resistivity times λ is 12.7 × 10⁻¹⁶ Ω m² in the ab plane and 132 along c, with a harmonic mean of 18.2.", "The remaining notes are on the crystal's structure and ground state.", "DFT often gives a metal weak moments that the real one lacks, so this one's may not be real."]}, "run_times": {"this_property": ["r²SCAN single point with band energies, 8 runs (16 atoms, 361 k-points, spin-polarised): from 17 s (bands at 40 k-points) to 60 s (bands at 320 k-points) on 16 vCPUs (AMD EPYC), summing to 5.3 min.", "BoltzTraP2, band interpolation and Boltzmann transport, 4 runs (16 atoms, 20 bands): from 6 s (111 irreducible k-points) to 9 s (612 irreducible k-points) on 4 vCPUs (AMD EPYC), summing to 32 s.", "Together these used 88 vCPU-minutes."]}}